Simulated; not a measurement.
{"formula": "ZnInGaSe2S2", "space_group": "C2", "property": "band gap under pressure", "method": {"name": "r²SCAN, from cells of slightly less and more volume with the shape and atoms relaxed, at 0 K", "program": "dft", "known_error": "In our tests of r²SCAN on nine mostly stiff crystals without moments, the gap's dE/d ln V was on average 1.0 eV from the measured one and its dE/dP 7 meV per GPa, though a soft crystal's error per GPa can be many times that."}, "notes": ["The remaining notes are on the crystal's structure and ground state.", "The gap in r²SCAN is typically 20 to 30% too narrow, by our tests."], "structure": {"cell": {"a": 7.875, "b": 10.731, "c": 5.643, "beta": 134.23}, "sites": [["Zn", "2a", 0, 0, 0], ["In", "2a", 0, 0.5042, 0], ["Ga", "2b", 0, 0.7602, 0.5], ["Se", "4c", 0.2279, 0.1433, 0.4767], ["S", "4c", 0.2326, 0.8715, 0.9844]], "relaxed_in": "r²SCAN", "starting_structure": "a calculated one from the Open Quantum Materials Database"}, "values": {"gap_slope_with_pressure_meV_per_GPa": 61.5, "gap_slope_with_log_volume_eV": -2.57, "least_direct_gap_slope_with_log_volume_eV": -2.57, "hydrostatic_bulk_modulus_GPa": 41.7}, "ground_state": {"method": "r²SCAN", "program": "dft", "energy_above_hull_meV_per_atom": 18, "band_gap_eV": 2.01, "magnetic_order": "none"}, "notes_on_the_results": {"notes": ["With 2% less and more volume (steps of 0.02 in ln V), and the shape and atoms relaxed, the pressure changes by +0.87 and −0.80 GPa, which is a bulk modulus of 41.7 GPa. Each 1% of volume changes a by 0.34%, b by 0.27% and c by 0.37%, and the angles too.", "The r²SCAN gap changes by +49 meV when squeezed and by −53 meV when stretched, so dE/d ln V is −2.57 eV and dE/dP is 61.5 meV per GPa.", "The gap stays direct, so the least direct gap has nearly the same slope."]}, "run_times": {"this_property": ["r²SCAN relaxation in a fixed cell, 9 runs (7 atoms, 245 k-points): from 10 s (1 step) to 30 s (5 steps) on 16 vCPUs (AMD EPYC), summing to 2.8 min.", "r²SCAN single point with band energies, 3 runs (7 atoms, 60 k-points, bands at 73 k-points): 19 to 24 s each on 4 vCPUs, summing to 63 s.", "Together these used 49 vCPU-minutes."]}}